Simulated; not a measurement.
{"film": "amorphous In–Ga oxide (In:Ga = 3:1)", "defect": "one H in an oxygen vacancy", "series": "Single H atoms in oxygen vacancies in amorphous In–Ga oxide (In:Ga = 3:1), from site to site", "method": "Plane-wave PAW DFT in our DFT code, at the one k-point (¼, ¼, ¼) and at the film's own fixed lattice. r²SCAN found the structures, with the middle of a smooth cutoff at 330 eV in the searches and then at 540 eV. HSE06, DD-PBE0 and HISS are single points at those structures, at 510 eV. DD-PBE0 has 1/ε∞ = 0.255 of exact exchange, by the film's calculated ε∞, and HISS is a double range-separated hybrid. An even number of electrons was relaxed without spin, and then tested for a lower magnetic state in r²SCAN, but in the hybrids only at saddles with a narrow gap. \"HSE06, relaxed\" is no single point, but has each structure converged again in HSE06. At each charge DFT relaxed starting structures about the site, and for a full shell that stayed there a learned potential proposed more. The lowest form at the site was taken, which needn't be the lowest in the cell. Where hops were searched, it then settled, step by step, into any lower minimum that it reaches with its electrons kept, either over less than 0.2 eV or, if that minimum is no hop away, by a way no higher than its lowest hop. Values are for the settled form unless they say otherwise. Only forms with the H on metal were searched, and a hydroxyl beside trapped electrons may lie lower. Further electrons count as the defect's if a metal within 4.2 Å of the H has a good share of them, so their trap may be a new bond beside it. Some starts at −1 moved metals or an O by 1 to 3 Å to make room for one, and how fast such a form arises is unknown. The learned potential followed up only the first round of those starts, and only where that gave a new or lower form. A formation energy has the Fermi level at the conduction edge, counts O from ½O₂ and H from ½H₂ at rest, and has Kumagai and Oba's correction for a charge's images. A level (q/q′) is the Fermi level at which those charges tie. Levels are counted from the same method's conduction edge in the perfect cell, with its atoms at rest, so a negative one is in the gap and a positive one in the band. That edge is at Γ, from a 2×2×2 mesh. Electrons that spread over more than a quarter of the atoms are the band's, and give no value. Atoms' shares and charges, lengths and harmonic wavenumbers are r²SCAN's. A free energy adds the ideal gas and three modes for each atom that comes or goes, and no other change in the film's vibrations or edges. To see whether the glass itself had relaxed, each full shell's form was undone, with any missing O put back in the best of up to 25 holes. A form one hop away wasn't, and may include such a gain. It's the end of one of the lowest few hops, and others may end lower. In, Ga and Zn count as bonded to O within 2.65, 2.35 and 2.5 Å, and to H within 2.45, 2.2 and 2.25. A bond to O is broken or made if it passes that by 0.15 Å on both sides. Coordinates are in Å from the O, the vacant site, the H or the middle of two H.", "film's_making": "The film is modelled by 8 cubic, periodic and stoichiometric cells of 180 atoms, with no surface and no hydrogen of their own. A learned potential cooled each from a melt, at 10 K/ps from 1,900 to 700 K, at no pressure. r²SCAN relaxed the cells to zero pressure, though a cube keeps a shear stress of about 1 GPa, and aged them: it put a vacancy (neutral, and +2) or a proton at each O, or a hydride beside each metal atom, relaxed, undid that and relaxed again, and kept any form that was over 0.04 eV lower with no O–O or metal–metal bond. A wider search can still find lower ones. A sputtered or ALD film isn't made so, and its structure may differ.", "known_errors": "At 34 sites r²SCAN's search was repeated with twice the effort and another seed. Of their 60 forms, 49 kept their energy within 0.05 eV. Seven came out lower, by up to 0.4 eV (about 30% of r²SCAN's gap), and four higher, by up to 0.75. Forms in five compositions were relaxed again in cells eight times as large, in r²SCAN at the lower cutoff and with no new search. Some bare vacancies then gave their electrons to the band, and fell by 0.4 to 1.5 eV (30% of r²SCAN's gap or more), so the small cell can hold forms that a film wouldn't. They were all three neutral ones whose filled level lay within 0.3 eV of the conduction edge, three of 13 from there to 0.7, and seven of nine at +1 within 0.6, but none of 13 deeper forms. With electrons kept at the defect, 39 levels moved by 0.05 eV (root mean square; 4% of that gap), and 81 formation energies by 0.06, but 20 others, in which more than five atoms move over 0.5 Å, by 0.18 (15%). At the same structures, 16 r²SCAN levels differed in VASP by 0.04 eV, and 40 formation energies by 0.07 (root mean squares; 3 and 5% of the gap). From each method's conduction edge, 29 levels lay on average 0.57 eV higher in r²SCAN than in the RPA with G₀W₀'s edge, and 0.40 higher in HSE06 (19 and 14% of G₀W₀'s gap). DD-PBE0's and HISS's differed from the RPA's by 2 and 5% of it (root mean squares), though their gaps are 17% wider. Those tests were made before starts that rearrange the film were added at −1. With about twice the starts, that form's energy then stayed within 0.05 eV at 11 of 16 sites, fell at two, by up to 0.7 eV (about half of r²SCAN's gap), and rose at three, by up to 0.5. In cells eight times as large, 20 forms with two electrons trapped beside one H were relaxed again too. Five of the nine whose filled level lay over r²SCAN's conduction edge or within 0.3 eV of it gave them to the band, but none of 11 deeper ones. With their electrons kept, their levels moved by 0.05 eV (root mean square; 3% of r²SCAN's gap). ", "lab_check": "We found no measured thermodynamic level or formation energy of this defect in an amorphous film, so those and their trends with composition are unchecked. In crystalline ZnO, r²SCAN makes H on an O site a shallow donor, as is observed. Five of hydrogen's harmonic wavenumbers in crystalline ZnO and In₂O₃ were 5.3% from measured ones in r²SCAN (root mean square, with the stretches' anharmonicity taken out), which just misses our bar of 5%. This defect's two were 8% low and 5% high. HSE06's gap of amorphous InGaZnO₄ is 21% under measured ones, and DD-PBE0's and HISS's are 8 to 9% over.", "cell": {"atoms": "In54 Ga18 O108", "side_Å": 13.27, "film's_density_g/cm³": 6.51}, "site": "cell 1, site 87 (In3Ga), an O that was chosen at random, apart from its cell's others", "that_O_in_the_perfect_film": {"its_metals_(and_how_many_O_each_has)": "Ga at 1.85 Å (4 O), In at 2.21 Å (6 O), In at 2.24 Å (6 O), In at 2.35 Å (6 O)", "Bader_charge_e": -1.31, "electron's_potential_energy_over_the_mean_at_O_eV": -0.38, "atoms_within_3.5_Å_xyz": "O 0.00 0.00 0.00; Ga -0.59 1.25 -1.24; In -0.77 -1.87 -0.89; In 1.45 -0.75 1.53; In -1.71 0.63 1.48; O -1.97 1.89 -0.19; O -2.51 -1.24 0.13; O -0.93 0.10 -2.67; O -0.21 -0.34 2.88; O 1.97 1.32 1.71; O 0.44 -2.77 0.93; O 1.07 -2.47 -1.70; O 0.04 2.62 -2.26; O 3.12 -1.50 0.41"}, "cell's_gap_eV": {"r²SCAN": 1.26, "HSE06": 2.26, "DD-PBE0": 3.0, "HISS": 3.22, "HSE06, relaxed": 2.33}, "calculated_static_permittivity_in_the_correction": 15.0, "charges": [{"charge": "+1", "starting_structures": "28", "hydrogen_is": "H on metal", "hydrogen": [{"nearest_O_Å": 2.667, "its_metals": "Ga at 1.59 Å (3 O)", "Bader_charge_e": -0.43}], "from_the_chosen_site_Å": 0.64, "film's_change": {"furthest_move": "In by 0.47 Å", "bonds_made": "1 In–O"}, "atoms_within_3.5_Å_xyz": "H 0.00 0.00 0.00; Ga -0.96 0.88 -0.91; In 1.06 -1.23 1.98; O 1.51 0.86 2.02; In -1.28 -2.24 -0.76; O -1.35 -0.32 -2.31; O -2.32 1.59 0.12; O -2.71 -1.27 0.37; O -0.43 2.26 -2.01; O 0.64 -2.72 -1.34; In -2.47 0.53 1.93; O -0.71 -0.66 3.09; O 3.05 0.60 -1.16; O 0.04 -3.07 1.25; O 2.73 -1.89 0.78; In 1.45 -1.51 -2.73", "H's_wavenumbers_cm⁻¹": [1772, 658, 581], "formation_energy_eV": {"r²SCAN": 3.0, "HSE06": 2.98, "DD-PBE0": 3.31, "HISS": 3.57, "HSE06, relaxed": 3.04}, "of_which_the_images'_correction_in_r²SCAN_eV": 0.08, "a_lower_form_one_hop_away": {"hop": "from H on metal to a hydroxyl", "barrier_in_r²SCAN_eV": 0.89, "formation_energy_eV": {"r²SCAN": 2.5, "HSE06": 2.36, "DD-PBE0": 2.7, "HISS": 3.04, "HSE06, relaxed": 2.41}}, "to_add_for_a_free_energy_eV": {"for its H, against 0.05 bar of H₂": {"100 °C": 0.3, "250 °C": 0.42}, "note": "Those two gases can't be in equilibrium together. In H₂, water sets a far lower potential for O, which wasn't calculated."}}, {"charge": "0", "starting_structures": "4, of which 4 gave electrons to the conduction band", "no_form": "r²SCAN found none here, and the hybrids weren't tried."}, {"charge": "−1", "starting_structures": "74, of which 51 gave electrons to the conduction band, 4 trapped their charge elsewhere in the film and 3 went to another place or bonding", "hydrogen_is": "H on metal", "hydrogen": [{"nearest_O_Å": 2.717, "its_metals": "Ga at 1.76 Å (2 O), In at 2.05 Å (5 O)", "Bader_charge_e": -0.49}], "trapped_electrons": {"of_the_highest_filled_level": "Ga with 2 O has 26% (and gains 0.90 e), In with 5 O has 11% (and gains 0.25 e)", "closest_of_those_metals": "Ga–In at 2.77 Å, against 4.00 in the perfect film"}, "from_the_chosen_site_Å": 0.84, "film's_change": {"furthest_move": "Ga by 1.74 Å", "move_over_0.5_Å": "1 Ga, 9 O and 2 In", "bonds_broken": "4 In–O and 2 Ga–O", "bonds_made": "6 In–O and 2 Ga–O"}, "atoms_within_3.5_Å_xyz": "H 0.00 0.00 0.00; Ga 0.68 1.62 -0.08; In -1.36 -1.42 -0.57; O 0.51 -2.51 -0.92; O -1.80 0.06 -2.10; O 2.51 1.31 -0.66; In 1.11 -1.18 2.51; O -0.07 2.55 -1.62; O -2.87 -0.72 0.73; In 1.44 -1.39 -2.35; O -2.30 2.10 0.61; O 1.33 0.51 -3.07; O 2.78 -1.60 1.09; In -2.38 0.80 2.28; O 1.45 0.79 2.98", "H's_wavenumbers_cm⁻¹": [1216, 748, 605], "trapped_electrons'_Kohn–Sham_level_eV": {"r²SCAN": 0.12, "HSE06": -0.32, "DD-PBE0": -0.99, "HISS": -0.76, "HSE06, relaxed": -0.49}, "formation_energy_eV": {"r²SCAN": 5.33, "HSE06": 5.06, "DD-PBE0": 4.77, "HISS": 5.13, "HSE06, relaxed": 5.02}, "of_which_the_images'_correction_in_r²SCAN_eV": 0.11, "to_add_for_a_free_energy_eV": {"note": "Those two gases can't be in equilibrium together. In H₂, water sets a far lower potential for O, which wasn't calculated."}}], "level_(+1/−1)_from_the_conduction_edge_eV": {"r²SCAN": 1.16, "HSE06": 1.04, "DD-PBE0": 0.73, "HISS": 0.78, "HSE06, relaxed": 0.99}, "that_level_with_the_lower_forms_one_hop_away_eV": {"r²SCAN": 1.41, "HSE06": 1.35, "DD-PBE0": 1.03, "HISS": 1.05, "HSE06, relaxed": 1.3}, "stable_charge_at_the_conduction_edge,_before_any_hop": {"r²SCAN": "+1", "HSE06": "+1", "DD-PBE0": "+1", "HISS": "+1", "HSE06, relaxed": "+1"}, "those_methods_agree_on_it": true, "notes": ["At charge −1, in r²SCAN, the highest filled level lies over the conduction edge or within 0.3 eV of it, so in a larger cell the band may take its electrons.", "At charge −1, a start in which the vacancy or its H went to another place or bonding lay 0.2 eV lower in the search."], "note_on_the_runs": "A run of rough relaxations has up to four, with the time of all and the steps of the longest.", "run_times": ["rough r²SCAN relaxations of a search, in our DFT code, 13 runs (180 atoms): 108 to 524 s each on 8 vCPUs (AMD EPYC).", "relaxations with a learned potential, and not DFT, 2 runs (180 atoms): 4 to 8 s each on one shared H100.", "rough r²SCAN relaxations of a search, in our DFT code, 27 runs (180 atoms): 162 to 1,859 s each on 4 vCPUs (AMD EPYC, Intel Xeon).", "r²SCAN relaxation and single point, in our DFT code, 3 runs (180 atoms): 209 to 278 s each on 8 vCPUs (AMD EPYC, Intel Xeon).", "single points in HSE06, DD-PBE0, HISS, with the search for lower states, in our DFT code, 2 runs (180 atoms): 40 to 48 s each on one H200.", "HSE06 relaxation and single point, in our DFT code, 2 runs (180 atoms): 20 to 31 s each on one H200.", "r²SCAN force constants by finite differences, in our DFT code, 3 runs (180 atoms): 200 to 296 s each on 8 vCPUs (AMD EPYC).", "single points in HSE06, DD-PBE0, HISS, with the search for lower states, in our DFT code (180 atoms): 64 s on one H100.", "HSE06 relaxation and single point, in our DFT code (180 atoms): 29 s on one H100.", "the molecule O₂ in each method, in our DFT code (2 atoms): 43 s on one H200.", "the molecule H₂ in each method, in our DFT code (2 atoms): 44 s on one H200.", "rough r²SCAN relaxations of a search, in our DFT code (180 atoms): 10 s on one H200.", "r²SCAN relaxation and single point, in our DFT code (180 atoms): 19 s on one H200.", "single points in r²SCAN, HSE06, DD-PBE0, HISS, with the search for lower states, in our DFT code (180 atoms): 139 s on one H200.", "single points in HSE06, with the search for lower states, in our DFT code (180 atoms): 42 s on one H200."]}